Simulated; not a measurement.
{"formula": "Sr2Pd5Sb3", "space_group": "Ibam", "property": "relaxed structure and formation energy", "method": {"name": "r²SCAN", "program": "dft", "known_error": "On compounds other than oxides and halides in our tests, it missed measured formation enthalpies by 0.06 eV per atom and volumes by 1.6% on average. Its competing phases and elements may have used any of our builds. Put on one zero, their energies agreed within 0.13 meV per atom in nine of ten, but about one magnetic run in fifty ended in another state."}, "notes": ["A learned potential took the relaxation's first steps, and DFT finished it. No distortion of lower symmetry was looked for, except any that an order of spins or orbitals brings, so the crystal may be unstable against one.", "The values with spin–orbit coupling rest on a further run, with no atom moved. All the others leave it out.", "The hull is built from a list of measured and predicted phases of these elements, in the same method. Most of those were relaxed by a learned potential and then loosely by DFT, which in a few left the potential's cell as it was.", "In our tests the cohesive energies of 22 transition metals missed by 0.4 eV per atom on average, and a compound carries its elements' errors in proportion.", "The states at the Fermi level are averaged over about 0.1 eV.", "A label such as Pd1 counts that element's sites, in the structure's order.", "The formation energy is relative to fcc Sr (ferromagnetic in r²SCAN, unlike the real metal; the moments lower that metal by about 8 meV per Sr atom), fcc Pd (ferromagnetic in r²SCAN, unlike the real metal; the moments lower that metal by about 10 meV per Pd atom) and rhombohedral Sb.", "Our list of phases has no other structure of this formula, so none was compared."], "values": {"formation_energy_eV_per_atom": -0.76, "energy_above_hull_meV_per_atom": 42, "cohesive_energy_eV_per_atom": 3.93, "band_gap_eV": 0.0, "states_at_fermi_level_per_eV_per_atom": 0.57, "unenhanced_sommerfeld_coefficient_mJ_per_K2_per_mol_of_atoms": 1.35, "density_g_per_cm3": 7.93, "volume_Å3_per_atom": 22.47, "magnetic_order": "none", "formation_energy_with_spin_orbit_eV_per_atom": -0.754, "band_gap_with_spin_orbit_eV": 0.0, "states_at_fermi_level_with_spin_orbit_per_eV_per_atom": 0.58, "dimensions_of_bonding": 3, "is_polar": false, "nearest_neighbours_Å": {"Pd–Sb": 2.6, "Sr–Pd": 3.22}, "neighbours": {"Sr": "10 Pd at 3.22 to 3.62 Å and 6 Sb at 3.34 to 3.71 Å [1 more Sb at 3.85 Å]", "Pd1": "4 Sb at 2.68 Å, 4 Pd (2 at 3.21 and 2 at 3.34 Å) and 4 Sr at 3.44 Å", "Pd2": "3 Sb (2 at 2.63 and 1 at 2.95 Å), 5 Pd (2 at 2.80, 1 at 3.21 and 2 at 3.34 Å) and 4 Sr (2 at 3.46 and 2 at 3.62 Å)", "Pd3": "3 Sb (1 at 2.60 and 2 at 2.67 Å), 2 Pd at 2.80 Å and 4 Sr (1 at 3.22, 1 at 3.37 and 2 at 3.60 Å)", "Sb1": "6 Pd (4 at 2.67 and 2 at 2.95 Å), 2 Sb at 3.34 Å and 4 Sr at 3.71 Å [distorted cuboctahedron]", "Sb2": "5 Pd (1 at 2.60, 2 at 2.63 and 2 at 2.68 Å) and 4 Sr (1 at 3.34, 1 at 3.47 and 2 at 3.57 Å) [1 more Sr at 3.85 Å]"}, "lowest_mixture_of_other_formulas": [{"formula": "SrPd3Sb2", "space_group": "C2/m", "share_of_atoms": 0.6, "formation_energy_eV_per_atom": -0.769, "structure_is_from": "Alexandria"}, {"formula": "SrPd2Sb", "space_group": "Pna2_1", "share_of_atoms": 0.4, "formation_energy_eV_per_atom": -0.852, "structure_is_by_analogy": true}], "energy_above_that_mixture_meV_per_atom": 42}, "structure": {"cell": {"a": 10.931, "b": 12.308, "c": 6.682}, "sites": [["Sr", "8j", 0.2336, 0.1284, 0], ["Pd", "4a", 0, 0, 0.25], ["Pd", "8g", 0, 0.2605, 0.25], ["Pd", "8j", 0.1452, 0.3904, 0], ["Sb", "4b", 0.5, 0, 0.25], ["Sb", "8j", 0.1183, 0.8661, 0]], "relaxed_in": "r²SCAN", "before_relaxation": {"source": "a calculated one from the Alexandria database", "space_group": "Ibam", "cell": {"a": 11.186, "b": 12.402, "c": 6.599}, "sites": [["Sr", "8j", 0.2313, 0.1293, 0], ["Pd", "4a", 0, 0, 0.25], ["Pd", "8g", 0, 0.2656, 0.25], ["Pd", "8j", 0.151, 0.3924, 0], ["Sb", "4b", 0.5, 0, 0.25], ["Sb", "8j", 0.1169, 0.8646, 0]]}}, "notes_on_the_results": {"notes": ["The relaxed crystal is itself among the listed phases, one from Alexandria.", "No lower state came from starting with parallel or opposed spins."]}, "run_times": {"relaxation_and_ground_state": ["The learned potential PET-MAD, first guess at the structure, which DFT may not use (20 atoms): 13 s on 4 vCPUs (AMD EPYC).", "r²SCAN single point, 2 runs (20 atoms): 14 s (24 k-points, spin-polarised) and 14 s (96 k-points, light settings) on 4 vCPUs (AMD EPYC).", "r²SCAN single point, 9 runs: from 14 s (20 atoms, 96 k-points, spin-polarised, light settings) to 29 s (40 atoms, 48 k-points, spin-polarised, light settings) on 16 vCPUs, summing to 3.0 min.", "r²SCAN relaxation (20 atoms, 96 k-points, 5 steps): 20 s on 16 vCPUs (AMD EPYC).", "r²SCAN single point with band energies (20 atoms, 96 k-points, bands at 108 k-points): 37 s on 16 vCPUs (AMD EPYC).", "r²SCAN single point with density of states (20 atoms, 45 k-points, 360-point k-mesh for the density of states): 19 s on 16 vCPUs (AMD EPYC).", "r²SCAN+SOC single point with density of states (20 atoms, 45 k-points, 360-point k-mesh for the density of states): 80 s on 16 vCPUs (Intel Xeon).", "Together these used 93 vCPU-minutes."]}}